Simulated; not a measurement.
{"formula": "Pd2Au8Zn", "space_group": "C2/m", "property": "optical response and colour of a metal", "method": {"name": "r²SCAN", "program": "dft", "known_error": "In our tests on 21 metals, its reflectance near 633 nm missed the measured one by 4 percentage points in the median, but by 19 to 28 in copper, TiN and AuAl₂, and in an earlier test by 38 in VN."}, "notes": ["The spectrum is that of independent particles, without local fields or spin–orbit coupling. The free electrons' damping isn't calculated, but taken as 0.1 eV. The transitions between bands are smeared by 0.1 eV, and their lifetimes, which would smooth peaks and dips, are left out.", "A reflectance is a flat surface's at normal incidence, and the colour is that of its mirror reflection in daylight. They and ε are means over polarisations. The film is free-standing and has that mean ε, and the sunlight is AM1.5G. The sphere is far smaller than the wavelength, and a value for a range is a mean over photon energy.", "r²SCAN puts the filled d bands of Au too high, so any transitions from them begin too low, in a true metal by some tenths of an eV.", "The lowest plasmon is taken as the first energy at which ε₁ rises through zero with an ε₂ under 2, or under 5 if that zero is sharp."], "structure": {"cell": {"a": 14.488, "b": 4.106, "c": 6.424, "beta": 106.16}, "sites": [["Pd", "4i", 0.2744, 0, 0.364], ["Au", "4i", 0.0927, 0, 0.4476], ["Au", "4i", 0.1798, 0, 0.9107], ["Au", "4i", 0.3627, 0, 0.8157], ["Au", "4i", 0.4549, 0, 0.268], ["Zn", "2a", 0, 0, 0]], "relaxed_in": "r²SCAN", "starting_structure": "a calculated one from the Alexandria database"}, "values": {"unscreened_plasma_energy_of_free_electrons_eV": 7.04, "least_unscreened_plasma_energy_over_polarisations_eV": 6.81, "polarisation_of_plasmon_and_onset": "none, as they are those of the mean ε", "lowest_plasmon_eV": null, "interband_onset_eV": null, "reflectance_percent": {"450 nm": 53, "550 nm": 59, "633 nm": 63, "650 nm": 64}, "permittivity_at_633_nm": {"ε1": -8.5, "ε2": 13}, "interband_ε2": {"0.5 eV": 45, "0.75 eV": 14, "1 eV": 8.9, "1.25 eV": 9.8, "1.5 eV": 12, "2 eV": 12, "3 eV": 8.5, "5 eV": 5.1}, "plasmonic_quality_−ε1/ε2_at_633_nm": 0.67, "colour_CIELAB": {"L*": 81, "a*": 1, "b*": 6, "C*": 6}, "sunlight_absorbed_by_an_opaque_piece_percent": 29, "daylight_through_a_10_nm_film_percent": 33, "width_of_hyperbolic_range_eV": 0.0, "absorption_of_a_small_sphere_in_water_um2_per_um3": {"400 to 700 nm": 24, "700 to 1350 nm": 4.6}, "mean_interband_ε2_from_800_to_2500_nm": 14}, "ground_state": {"method": "r²SCAN", "program": "dft", "energy_above_hull_meV_per_atom": 36, "magnetic_order": "none"}, "notes_on_the_results": {"notes": ["The free electrons' plasma energy is 7.04 eV (7.3 along b, 7.0 at 43° from a and 6.8 at 27° from c). The mean ε₁ first rises through zero at 5.40 eV, but with an ε₂ of 4.8 that is too damped to count as a plasmon. With such a loss a zero counts only if its width is under a fifth of its energy, and this one's width is more than that energy. The mean ε has no plasmon up to 24 eV.", "Up to 8 eV, the mean ε₂ of the transitions between bands has a local peak of 13 at 1.8 eV. It is already over 1 at 0.3 eV, the lowest energy that is looked at, so no onset is given.", "At 633 nm, depending on the polarisation, the reflectance runs from 62 to 64%, a contrast of 2 points.", "The absorption of a small sphere of it in water has no strong, clear peak between 0.5 and 5 eV, but rises to 77 μm² per μm³ by 5 eV. The sphere's plasmon needs ε₁ near −3.5 and a small ε₂.", "From 5.33 eV to 5.47 eV, ε₁ is negative for one polarisation and positive for another. But to count as hyperbolic it has to be larger in size than ε₂ in both, and no such range is 0.05 eV wide. Within that stretch it comes nearest at 5.42 eV, where ε is −0.07 + 4.8i at 4° from c and 0.08 + 5.0i along b."]}, "run_times": {"this_property": ["r²SCAN single point with independent-particle optics (11 atoms, 360 k-points, 180-point k-mesh for the optics, 168 bands, k·p interpolation between the k-points): 80 s on 16 vCPUs (AMD EPYC)."]}}